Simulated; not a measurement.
{"material": "Ag(001) on MgF₂(100) (rutile structure)", "family": "metal films on oxides and halides", "design": {"metal": "Ag(001)", "substrate": "MgF2(100)"}, "interface": "Ag(001) on MgF₂(100) (rutile structure)", "metal_structure": "fcc", "model": "A clean film on a clean face, at 0 K. It is strained to a common cell with at least six of its atoms to a layer, and never to a smaller one or a multiple of that, even where the two lattices match, so it usually meets the face at many different sites. The work of adhesion is the work to part them, or twice the metal's surface energy if that is less. The contact angle follows from it by the Young–Dupré equation.", "method": "r²SCAN+rVV10 with PAW at 450 eV, in the DFT code. The learned potential PET-MAD searched for the face's reconstruction and the film's placing, and DFT relaxed the lowest that it found, with the ceramic's lower half held and the film's outer layers rigid. There is no dipole correction. Each material's crystal and surface energy, and an insulator's band edges, were calculated once beforehand, and aren't among this design's timed runs.", "check_against_measurements": {"summary": "The work of adhesion was compared with published wetting, mostly read at second hand (Harding 1970, Ogino 1973, Li 1992, Gladkikh 2015, and others). Nearly all is of liquid drops, whose works were divided by 0.78, the median ratio of the liquids' measured tensions to the calculated surface energies. On 46 pairs, changes were 0.73 J/m² off, against 0.84 for predicting none, but changes of substrate alone were no better than predicting none, and Fe, Co and Ni on silica came out about 1 J/m² too low. So the least change is supported only for a change of metal. A single contact angle, fitted to all pairs, does better, at 0.60. Pairs that reacted in the laboratory were left out, though some are allowed here, such as Ti on MgO. The angle was not scored, and the height and the barrier are unchecked. Three pairs that were found later, on Y₂O₃ and BaTiO₃, were missed by 0.4 to 0.6 J/m², and leave those figures nearly as they are. Only 16 of the listed crystals were compared, so the rest are unchecked, as are films of Sb, Bi and compounds.", "properties": {"work of adhesion": {"bar": "missed, with an error in a change of 0.73 J/m² where at most 0.45 was allowed, and 73% of signs right where 80% were needed", "least_change_taken_as_resolved": "0.8 J/m²"}}, "failed": {"a work of adhesion's change between two substrates": "an error in a change of 0.68 J/m², against a bar of 0.45 and 0.60 for predicting no change"}}, "work_of_adhesion_J_per_m2": 0.34, "work_to_part_J_per_m2": 0.34, "work_to_part_before_sides_relax_J_per_m2": 0.35, "work_to_part_by_PET_MAD_J_per_m2": 0.18, "contact_angle_degrees": 138, "metal_surface_energy_J_per_m2": 1.29, "ceramic_surface_energy_mean_of_both_faces_J_per_m2": 1.01, "first_layer_above_highest_ceramic_atom_angstrom": 2.56, "first_layer_to_nearest_ceramic_atom": {"Ag–F": {"least_angstrom": 2.62, "mean_angstrom": 3.0}, "Ag–Mg": {"least_angstrom": 3.6, "mean_angstrom": 3.83}}, "area_angstrom2": 83.9, "film_principal_strains": [0.0105, 0.0002], "angle_as_laid_between_film_shortest_in_plane_bond_and_face_shortest_repeat_degrees": 18.6, "k_mesh": [3, 3, 1], "electron_barrier_with_HSE06_edges_eV": 2.24, "ceramic_HSE06_gap_on_its_mesh_eV": 9.54, "barrier_range_over_the_middle_atoms_eV": 0.05, "barrier_definition": "The bulk's HSE06 conduction edge, lined up on the electrostatic potential at the slab's middle atoms, less the slab's r²SCAN+rVV10 Fermi level. The range is the span of those atoms' line-ups. That span is between single sites of a thin, relaxed slab, and isn't the mean's error. In 101 test designs the innermost atoms alone moved the mean by at most about 0.25 eV.", "bulk_HSE06_and_r2SCAN_edges_seconds_on_16_CPUs": 7, "structure_relaxed_by_PET_MAD": {"cell_angstrom": [[0.0, 9.115, 0.0], [-9.209, 0.0, 0.0], [0.0, 0.0, 28.621]], "elements": ["F", "F", "F", "F", "F", "F", "Mg", "Mg", "Mg", "Mg", "Mg", "Mg", "F", "F", "F", "F", "F", "F", "F", "F", "F", "F", "F", "F", "Mg", "Mg", "Mg", "Mg", "Mg", "Mg", "F", "F", "F", "F", "F", "F", "F", "F", "F", "F", "F", "F", "Mg", "Mg", "Mg", "Mg", "Mg", "Mg", "F", "F", "F", "F", "F", "F", "F", "F", "F", "F", "F", "F", "Mg", "Mg", "Mg", "Mg", "Mg", "Mg", "F", "F", "F", "F", "F", "F", "Ag", "Ag", "Ag", "Ag", "Ag", "Ag", "Ag", "Ag", "Ag", "Ag", "Ag", "Ag", "Ag", "Ag", "Ag", "Ag", "Ag", "Ag", "Ag", "Ag", "Ag", "Ag", "Ag", "Ag", "Ag", "Ag", "Ag", "Ag", "Ag", "Ag", "Ag", "Ag", "Ag", "Ag", "Ag", "Ag", "Ag", "Ag", "Ag", "Ag"], "positions_angstrom": [[-2.977, 9.112, 5.5], [-7.582, 9.112, 5.5], [-2.977, 3.035, 5.5], [-7.582, 3.035, 5.5], [-2.977, 6.073, 5.5], [-7.582, 6.073, 5.5], [-2.367, 1.516, 6.459], [-6.971, 1.516, 6.459], [-2.367, 4.554, 6.459], [-6.971, 4.554, 6.459], [-2.367, 7.593, 6.459], [-6.971, 7.593, 6.459], [-1.298, 9.113, 7.314], [-5.902, 9.113, 7.314], [-1.298, 3.036, 7.314], [-5.902, 3.036, 7.314], [-1.298, 6.074, 7.314], [-5.902, 6.074, 7.314], [-3.661, 1.518, 7.907], [-8.266, 1.518, 7.907], [-3.661, 4.556, 7.907], [-8.266, 4.556, 7.907], [-3.661, 7.594, 7.907], [-8.266, 7.594, 7.907], [-9.207, 9.114, 8.783], [-4.603, 9.114, 8.783], [-9.207, 3.037, 8.783], [-4.603, 3.037, 8.783], [-9.207, 6.076, 8.783], [-4.603, 6.076, 8.783], [-0.908, 1.519, 9.692], [-5.513, 1.519, 9.692], [-0.908, 4.557, 9.692], [-5.513, 4.557, 9.692], [-0.908, 7.596, 9.692], [-5.513, 7.596, 9.692], [-3.241, -0.004, 10.245], [-7.846, 0.003, 10.254], [-3.239, 3.034, 10.242], [-7.847, 3.04, 10.256], [-3.24, 6.075, 10.247], [-7.846, 6.076, 10.251], [-2.29, 1.517, 11.083], [-6.89, 1.52, 11.093], [-2.288, 4.555, 11.082], [-6.896, 4.558, 11.094], [-2.288, 7.594, 11.084], [-6.894, 7.596, 11.09], [-1.328, 9.114, 11.976], [-5.937, 9.109, 11.993], [-1.328, 3.038, 11.973], [-5.938, 3.038, 11.994], [-1.332, 6.078, 11.984], [-5.936, 6.073, 11.988], [-3.555, 1.498, 12.615], [-8.161, 1.54, 12.63], [-3.558, 4.534, 12.605], [-8.162, 4.58, 12.645], [-3.55, 7.578, 12.621], [-8.168, 7.609, 12.623], [-0.031, 9.143, 13.406], [-4.627, 9.086, 13.421], [-0.041, 3.07, 13.413], [-4.627, 3.006, 13.415], [-0.044, 6.106, 13.426], [-4.621, 6.045, 13.404], [-0.704, 1.55, 14.39], [-5.257, 1.484, 14.42], [-0.727, 4.584, 14.393], [-5.227, 4.525, 14.431], [-0.67, 7.637, 14.42], [-5.262, 7.552, 14.414], [-7.237, 12.026, 17.011], [-6.337, 9.307, 16.976], [-5.398, 6.572, 16.975], [-4.462, 12.939, 16.976], [-9.986, 11.078, 16.965], [-9.064, 8.332, 16.981], [-8.132, 5.616, 16.999], [-3.552, 10.201, 16.988], [-11.846, 7.467, 16.993], [-10.901, 13.837, 16.953], [-6.295, 13.848, 19.01], [-5.384, 11.11, 19.005], [-4.474, 8.375, 19.001], [-3.542, 5.636, 18.991], [-9.081, 12.914, 19.004], [-8.159, 10.183, 19.002], [-7.228, 7.461, 19.004], [-11.826, 12.023, 18.988], [-10.912, 9.283, 19.002], [-9.996, 6.537, 19.006], [-7.229, 12.016, 21.084], [-6.308, 9.282, 21.084], [-5.387, 6.547, 21.084], [-4.466, 12.927, 21.084], [-9.992, 11.104, 21.084], [-9.071, 8.37, 21.084], [-8.15, 5.636, 21.084], [-3.546, 10.193, 21.084], [-11.833, 7.459, 21.084], [-10.912, 13.839, 21.084], [-6.308, 13.839, 23.121], [-5.387, 11.104, 23.121], [-4.466, 8.37, 23.121], [-3.546, 5.636, 23.121], [-9.071, 12.927, 23.121], [-8.15, 10.193, 23.121], [-7.229, 7.459, 23.121], [-11.833, 12.016, 23.121], [-10.912, 9.282, 23.121], [-9.992, 6.547, 23.121]]}, "structure_relaxed_by_DFT": {"cell_angstrom": [[0.0, 9.115, 0.0], [-9.209, 0.0, 0.0], [0.0, 0.0, 28.621]], "elements": ["F", "F", "F", "F", "F", "F", "Mg", "Mg", "Mg", "Mg", "Mg", "Mg", "F", "F", "F", "F", "F", "F", "F", "F", "F", "F", "F", "F", "Mg", "Mg", "Mg", "Mg", "Mg", "Mg", "F", "F", "F", "F", "F", "F", "F", "F", "F", "F", "F", "F", "Mg", "Mg", "Mg", "Mg", "Mg", "Mg", "F", "F", "F", "F", "F", "F", "F", "F", "F", "F", "F", "F", "Mg", "Mg", "Mg", "Mg", "Mg", "Mg", "F", "F", "F", "F", "F", "F", "Ag", "Ag", "Ag", "Ag", "Ag", "Ag", "Ag", "Ag", "Ag", "Ag", "Ag", "Ag", "Ag", "Ag", "Ag", "Ag", "Ag", "Ag", "Ag", "Ag", "Ag", "Ag", "Ag", "Ag", "Ag", "Ag", "Ag", "Ag", "Ag", "Ag", "Ag", "Ag", "Ag", "Ag", "Ag", "Ag", "Ag", "Ag", "Ag", "Ag"], "positions_angstrom": [[-2.977, 9.112, 5.5], [-7.582, 9.112, 5.5], [-2.977, 3.035, 5.5], [-7.582, 3.035, 5.5], [-2.977, 6.073, 5.5], [-7.582, 6.073, 5.5], [-2.367, 1.516, 6.459], [-6.971, 1.516, 6.459], [-2.367, 4.554, 6.459], [-6.971, 4.554, 6.459], [-2.367, 7.593, 6.459], [-6.971, 7.593, 6.459], [-1.298, 9.113, 7.314], [-5.902, 9.113, 7.314], [-1.298, 3.036, 7.314], [-5.902, 3.036, 7.314], [-1.298, 6.074, 7.314], [-5.902, 6.074, 7.314], [-3.661, 1.518, 7.907], [-8.266, 1.518, 7.907], [-3.661, 4.556, 7.907], [-8.266, 4.556, 7.907], [-3.661, 7.594, 7.907], [-8.266, 7.594, 7.907], [-9.207, 9.114, 8.783], [-4.603, 9.114, 8.783], [-9.207, 3.037, 8.783], [-4.603, 3.037, 8.783], [-9.207, 6.076, 8.783], [-4.603, 6.076, 8.783], [-0.908, 1.519, 9.692], [-5.513, 1.519, 9.692], [-0.908, 4.557, 9.692], [-5.513, 4.557, 9.692], [-0.908, 7.596, 9.692], [-5.513, 7.596, 9.692], [-3.226, -0.002, 10.22], [-7.83, -0.0, 10.224], [-3.225, 3.036, 10.219], [-7.831, 3.038, 10.225], [-3.225, 6.075, 10.22], [-7.831, 6.075, 10.224], [-2.29, 1.518, 11.111], [-6.892, 1.517, 11.116], [-2.287, 4.556, 11.111], [-6.896, 4.556, 11.116], [-2.289, 7.595, 11.111], [-6.894, 7.593, 11.116], [-1.329, 9.116, 11.96], [-5.933, 9.109, 11.968], [-1.326, 3.037, 11.96], [-5.936, 3.037, 11.97], [-1.329, 6.078, 11.966], [-5.934, 6.071, 11.967], [-3.574, 1.505, 12.608], [-8.18, 1.528, 12.614], [-3.576, 4.541, 12.598], [-8.181, 4.569, 12.622], [-3.573, 7.584, 12.609], [-8.183, 7.602, 12.613], [-0.047, 9.129, 13.427], [-4.648, 9.093, 13.439], [-0.047, 3.056, 13.432], [-4.647, 3.014, 13.434], [-0.055, 6.092, 13.446], [-4.639, 6.055, 13.424], [-0.766, 1.537, 14.339], [-5.358, 1.494, 14.348], [-0.791, 4.569, 14.337], [-5.318, 4.538, 14.368], [-0.761, 7.62, 14.353], [-5.354, 7.565, 14.349], [-7.244, 12.027, 16.926], [-6.333, 9.305, 16.914], [-5.397, 6.566, 16.925], [-4.461, 12.936, 16.933], [-9.991, 11.088, 16.919], [-9.051, 8.341, 16.936], [-8.134, 5.624, 16.944], [-3.55, 10.201, 16.932], [-11.846, 7.473, 16.915], [-10.922, 13.846, 16.894], [-6.302, 13.842, 18.935], [-5.393, 11.111, 18.931], [-4.475, 8.379, 18.926], [-3.544, 5.644, 18.916], [-9.085, 12.924, 18.924], [-8.157, 10.193, 18.925], [-7.225, 7.462, 18.933], [-11.829, 12.022, 18.918], [-10.911, 9.279, 18.927], [-10.001, 6.54, 18.928], [-7.231, 12.018, 20.979], [-6.31, 9.283, 20.979], [-5.389, 6.549, 20.979], [-4.469, 12.929, 20.979], [-9.994, 11.106, 20.979], [-9.073, 8.372, 20.979], [-8.152, 5.637, 20.979], [-3.548, 10.195, 20.979], [-11.835, 7.46, 20.979], [-10.915, 13.84, 20.979], [-6.31, 13.84, 23.016], [-5.389, 11.106, 23.016], [-4.469, 8.372, 23.016], [-3.548, 5.637, 23.016], [-9.073, 12.929, 23.016], [-8.152, 10.195, 23.016], [-7.231, 7.46, 23.016], [-11.835, 12.018, 23.016], [-10.914, 9.283, 23.016], [-9.994, 6.549, 23.016]]}, "run_times": ["search of a film's placings with PET-MAD (112 atoms): 38 s on 16 vCPUs (Intel Xeon).", "r²SCAN+rVV10 relaxation of a slab, 5 runs (40 to 112 atoms): 24 to 203 s each on 16 vCPUs (AMD EPYC, Intel Xeon).", "r²SCAN+rVV10 levels of a slab (112 atoms): 66 s on 16 vCPUs (AMD EPYC)."]}